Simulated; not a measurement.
{"step": "WOCl3* → WCl3* + O*", "face": "W(110)", "about": "Part of a network of reactions for the thermal atomic layer deposition of W on itself. The slab was cut from the crystal at rev-vdW-DF2's lattice (a = 3.172 Å), and is 6.7 Å thick, with its lowest 50% of atoms held. In rev-vdW-DF2's tests of this slab with Cl, CO and an adatom, a finer k-mesh than the energies' moved an energy of adsorption by up to 0.04 eV (2.1%), a wider cell (where the site was the same) by 0.010 eV (0.5%), and more held layers by 0.02 eV (0.8%), where the percentages are of those energies' mean size.", "method": "Plane-wave PAW DFT in our DFT code. rev-vdW-DF2 made the structures and vibrations, from starts that learned potentials proposed, and r²SCAN+rVV10, optB88-vdW and RPBE are single points on those structures. optB88-vdW is close kin to rev-vdW-DF2, so their agreement shows little, and RPBE has no dispersion, so it binds large fragments too weakly. A star marks what is adsorbed. Each fragment is alone in its cell on a clean face, where a film that grows is crowded and rough. Energies are electronic, with no zero-point energy unless they say so. The slab is W64, with its lowest 32 atoms held, in a cell of 1.14 nm² by 25 Å, with a dipole correction. Its k-mesh is 3×3 for structures and 3×3 for energies, which are extrapolated from a Gaussian smearing of 0.2 eV. Each energy had a search for lower electronic states. rev-vdW-DF2's also tested for a magnet, and the other methods have spin only where it found one. Wavenumbers are with the slab held still, so by the reduced mass the stretch of a bond to one of its atoms is too low, by up to about half where that atom is much the lighter. Reactants and products are each at their lowest found, and apart, from runs that aren't among those timed here. Atoms count as bonded within 1.22 times the sum of their covalent radii plus 0.1 Å, and hollows of different stacking aren't told apart.", "search": "The learned potential PET-MAD began 18 scans and 40 guesses with the bonds half made, and refined the lowest, which it also tried at 24 other places. Another learned potential climbed from 32 copies of the lowest tops. DFT tried 4 of the lowest paths, and a lower one may exist. Moves between sites and conformers are taken to be faster than the step. One calculator jumped between all these structures, which is the likely cause of any warning on its trajectory's energy.", "known_errors": ["Against 15 barriers of small molecules on Ru, Rh, Ir and NiAl, derived from measurements (three are those of functionals that match molecular beams, one of them RPBE), the mean absolute error was 0.41 eV (46% of the mean size) in rev-vdW-DF2, 0.50 (55%) in r²SCAN+rVV10, 0.35 (39%) in optB88-vdW and 0.16 (18%) in RPBE. On average rev-vdW-DF2 put the 7 from the gas 0.56 eV (77%) too low, the 5 splittings on the surface 0.29 eV (31%) too low and the 3 recombinations 0.28 eV (22%) too high. In rev-vdW-DF2, 29 differences between them of over 0.2 eV (0.87 on average) were 58% off, and 86% had the right sign. So rev-vdW-DF2 missed our pass mark (0.2 eV and 25%, with differences under 50% off and 85% right in sign). RPBE met it. Trends between faces are barely tested. No measured case had a halogen, a precursor or a large ligand, or was on Mo or a silicide.", "In all 26 whole reactions that were checked against tabulated enthalpies (of metal halides, carbonyls and RuO₄), all four methods put the way from the gaseous precursor to the film too far uphill, by a mean 1.6 to 1.9 eV a molecule (47% to 57% of the mean size). Their spread doesn't show this error, and how it's shared among the steps is unknown.", "A random 162 steps were searched again on PET-MAD alone, about three times as hard and from another seed. In rev-vdW-DF2 its top was over 0.1 eV lower (about 14% of a typical barrier) in 24, and that much higher in 11. Only 10 of the lower ones were converged saddles that lead to the products, and those were at most 0.5 eV lower.", "As a test of the program alone, VASP made r²SCAN+rVV10 single points on the same structures for 1099 steps of smaller fragments without spin. Its barriers differed from our DFT code's by a mean 0.004 eV (0.6% of their mean size), and by at most 0.03."], "outcome": "The top is a saddle that was converged on DFT's forces, with a negative curvature along its mode. DFT relaxations from its two sides gave the structures before and after it. Those could stop at 0.05 eV/Å, so either may be a shelf and no true minimum.", "top_above_the_reactants_eV": {"rev-vdW-DF2": 0.61, "r²SCAN+rVV10": 0.57, "optB88-vdW": 0.64, "RPBE": 0.94, "range": "0.37 eV, 54% of their mean size (0.07 eV without RPBE)"}, "reaction_energy_eV": {"rev-vdW-DF2": -0.39, "r²SCAN+rVV10": -0.46, "optB88-vdW": -0.35, "RPBE": -0.35, "range": "0.11 eV, 28% of their mean size (0.11 eV without RPBE)", "signs": "agree"}, "rates": {"about": "By transition-state theory, at kT/h over the highest in free energy of the top and the two sides, with no tunnelling, diffusion or count of equivalent paths. Where two fragments meet, a constant is per site, and is to be multiplied by both coverages. The adsorbate's atoms vibrate harmonically on a rigid slab, with imaginary modes and those under 50 cm⁻¹ raised to that, which understates the entropy of what is loosely bound.", "°C": [200, 300, 400], "forward": {"rev-vdW-DF2_zero_point_change_to_the_top_eV": -0.03, "rev-vdW-DF2_prefactor_over_the_top_at_300_°C_per_s": "4.1e+12", "log10_rate_constant_per_s": {"rev-vdW-DF2": [6.4, 7.5, 8.3], "r²SCAN+rVV10": [6.9, 7.9, 8.6], "optB88-vdW": [6.1, 7.2, 8.1], "RPBE": [2.9, 4.6, 5.9], "range": [4.0, 3.3, 2.7], "range_without_RPBE": [0.8, 0.7, 0.5]}}, "backward": {"rev-vdW-DF2_zero_point_change_to_the_top_eV": -0.02, "rev-vdW-DF2_prefactor_over_the_top_at_300_°C_per_s": "4.2e+12", "log10_rate_constant_per_s": {"rev-vdW-DF2": [2.2, 4.0, 5.3], "r²SCAN+rVV10": [1.9, 3.8, 5.1], "optB88-vdW": [2.3, 4.1, 5.4], "RPBE": [-0.9, 1.5, 3.1], "range": [3.2, 2.6, 2.3], "range_without_RPBE": [0.4, 0.3, 0.3]}}}, "in_rev-vdW-DF2": {"apart": {"WOCl3*": "W to 4 W; Cl to 1 W (×2); O to 1 W", "WCl3*": "W to 4 W; Cl to 1 W (×2)", "O*": "O to 3 W"}, "along_the_path": {"before": {"eV_against_the_top_on_the_structures_mesh": -0.03, "parting_W1–O5_Å": 2.27, "bonded": "W to 3 W; Cl to 1 W (×3); O to 3 W"}, "top": {"eV_against_the_top_on_the_structures_mesh": 0.0, "parting_W1–O5_Å": 2.71, "bonded": "W to 4 W; Cl to 1 W (×3); O to 3 W"}, "after": {"eV_against_the_top_on_the_structures_mesh": -1.01, "parting_W1–O5_Å": 3.36, "bonded": "W to 4 W; Cl to 3 W; Cl to 1 W (×2); O to 3 W"}}, "at_the_top": {"bonds_to_the_slab_Å": {"W1–W(s)": [2.49, 2.54, 3.15, 3.4], "Cl2–W(s)": [2.59], "Cl3–W(s)": [2.58], "Cl4–W(s)": [2.57], "O5–W(s)": [2.09, 2.12, 2.13]}, "own_bonds_Å": {"W1–Cl2": 2.45, "W1–Cl3": 2.42, "W1–Cl4": 2.38}, "bader_charge_e": -1.92, "bader_charges_e": {"W1": 0.91, "Cl2": -0.55, "Cl3": -0.58, "Cl4": -0.57, "O5": -1.13}, "work_function_eV": {"clean": 5.02, "with_it": 4.78}, "d_band_centre_of_the_bonded_atoms_when_clean_eV": 0.0, "largest_move_of_a_slab_atom_Å": 0.12, "wavenumbers_cm-1": "29 52 68 93 109 141 153 167 177 248 259 276 303 321 476", "structure_Å": "W1 0.00 0.00 2.06; Cl2 -1.25 2.06 2.51; Cl3 -1.99 -1.25 2.65; Cl4 2.09 0.97 2.64; O5 1.52 -2.11 1.31; W(s) -2.50 -1.23 0.12; W(s) -0.69 1.40 0.06; W(s) 0.21 -1.24 -0.08; W(s) 2.07 1.35 0.10; W(s) 1.17 -3.81 0.08; W(s) 3.02 -1.30 0.05"}}, "notes": ["Past the top further bonds part, to give WCl2* + Cl* + O*, so the path doesn't end at the equation's products, and any backward rate follows only from detailed balance."], "doubts": ["Some of these results are doubtful; see the notes after them."], "notes_on_the_results": {"doubts": ["On a rigid slab the saddle has no imaginary mode, so its lowest one is left out of the rates."]}, "run_times": ["a search for a fragment's poses with the learned potential PET-MAD (69 atoms): 481 s on 16 vCPUs (Intel Xeon).", "a search for a step's saddles with the learned potential PET-MAD (69 atoms): 874 s on 16 vCPUs (Intel Xeon).", "rev-vdW-DF2 search for a saddle and its ends in our DFT code, with the learned potential PET-MAD choosing the steps, 2 runs (69 atoms): 1,347 to 1,570 s each on 16 vCPUs (AMD EPYC).", "rev-vdW-DF2 relaxation of a slab in our DFT code (64 atoms): 78 s on 16 vCPUs (Intel Xeon).", "rev-vdW-DF2 single point on a slab in our DFT code, with a search for lower electronic states, 3 runs (64 to 69 atoms): 122 to 549 s each on 16 vCPUs (AMD EPYC, Intel Xeon).", "r²SCAN+rVV10 single point on a slab in our DFT code, with a search for lower electronic states, 2 runs (64 to 69 atoms): 128 to 151 s each on 16 vCPUs (AMD EPYC).", "optB88-vdW single point on a slab in our DFT code, with a search for lower electronic states, 2 runs (64 to 69 atoms): 45 to 50 s each on 16 vCPUs (AMD EPYC).", "RPBE single point on a slab in our DFT code, with a search for lower electronic states, 2 runs (64 to 69 atoms): 29 to 82 s each on 16 vCPUs (AMD EPYC, Intel Xeon).", "searches for saddles and their ends with a learned potential, and not DFT (69 atoms): 18 s on one shared H100.", "rev-vdW-DF2 force constants of an adsorbate by finite differences in our DFT code (69 atoms): 874 s on 16 vCPUs (AMD EPYC)."]}